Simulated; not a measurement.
{"step": "(CH3)3CN* → CH3C(CH2)(CH3)N* + H*", "face": "Mo₅Si₃(110)", "about": "Part of a network of reactions for the thermal atomic layer deposition of Mo5Si3 on itself. The slab was cut from the crystal at rev-vdW-DF2's lattice (a = 9.661, c = 4.905 Å), and is 6.8 Å thick, with its lowest 39% of atoms held and Si outermost. In rev-vdW-DF2 it had the lowest surface energy of 18 endings of 3 low-index faces that aren't polar, each in its smallest cell, at chemical potentials midway between those of the film's equilibria with its two neighbouring solids. In rev-vdW-DF2's tests of this slab with Cl, CO and an adatom, a finer k-mesh than the energies' moved an energy of adsorption by up to 0.01 eV (0.7%), a wider cell (where the site was the same) by 0.010 eV (0.5%), and more held layers by 0.11 eV (5.8%), where the percentages are of those energies' mean size.", "method": "Plane-wave PAW DFT in our DFT code. rev-vdW-DF2 made the structures and vibrations, from starts that learned potentials proposed, and r²SCAN+rVV10, optB88-vdW and RPBE are single points on those structures. optB88-vdW is close kin to rev-vdW-DF2, so their agreement shows little, and RPBE has no dispersion, so it binds large fragments too weakly. A star marks what is adsorbed. Each fragment is alone in its cell on a clean face, where a film that grows is crowded and rough. Energies are electronic, with no zero-point energy unless they say so. The slab is Mo30Si24, with its lowest 21 atoms held, in a cell of 1.01 nm² by 25 Å, with a dipole correction. Its k-mesh is 2×2 shifted for structures and 3×3 for energies, which are extrapolated from a Gaussian smearing of 0.2 eV. Each energy had a search for lower electronic states. rev-vdW-DF2's also tested for a magnet, and the other methods have spin only where it found one. Wavenumbers are with the slab held still, so by the reduced mass the stretch of a bond to one of its atoms is too low, by up to about half where that atom is much the lighter. Reactants and products are each at their lowest found, and apart, from runs that aren't among those timed here. Atoms count as bonded within 1.22 times the sum of their covalent radii plus 0.1 Å, and hollows of different stacking aren't told apart.", "search": "The learned potential PET-MAD began 18 scans and 40 guesses with the bonds half made, and refined the lowest, which it also tried at 24 other places. Another learned potential climbed from 32 copies of the lowest tops. DFT tried 3 of the lowest paths, and a lower one may exist. Moves between sites and conformers are taken to be faster than the step. One calculator jumped between all these structures, which is the likely cause of any warning on its trajectory's energy.", "known_errors": ["Against 15 barriers of small molecules on Ru, Rh, Ir and NiAl, derived from measurements (three are those of functionals that match molecular beams, one of them RPBE), the mean absolute error was 0.41 eV (46% of the mean size) in rev-vdW-DF2, 0.50 (55%) in r²SCAN+rVV10, 0.35 (39%) in optB88-vdW and 0.16 (18%) in RPBE. On average rev-vdW-DF2 put the 7 from the gas 0.56 eV (77%) too low, the 5 splittings on the surface 0.29 eV (31%) too low and the 3 recombinations 0.28 eV (22%) too high. In rev-vdW-DF2, 29 differences between them of over 0.2 eV (0.87 on average) were 58% off, and 86% had the right sign. So rev-vdW-DF2 missed our pass mark (0.2 eV and 25%, with differences under 50% off and 85% right in sign). RPBE met it. Trends between faces are barely tested. No measured case had a halogen, a precursor or a large ligand, or was on Mo or a silicide.", "A random 162 steps were searched again on PET-MAD alone, about three times as hard and from another seed. In rev-vdW-DF2 its top was over 0.1 eV lower (about 14% of a typical barrier) in 24, and that much higher in 11. Only 10 of the lower ones were converged saddles that lead to the products, and those were at most 0.5 eV lower.", "As a test of the program alone, VASP made r²SCAN+rVV10 single points on the same structures for 1099 steps of smaller fragments without spin. Its barriers differed from our DFT code's by a mean 0.004 eV (0.6% of their mean size), and by at most 0.03."], "outcome": "The top is a saddle that was converged on DFT's forces, with a negative curvature along its mode. DFT relaxations from its two sides gave the structures before and after it. Those could stop at 0.05 eV/Å, so either may be a shelf and no true minimum.", "top_above_the_reactants_eV": {"rev-vdW-DF2": 1.62, "r²SCAN+rVV10": 1.71, "optB88-vdW": 1.66, "RPBE": 1.77, "range": "0.15 eV, 9% of their mean size (0.09 eV without RPBE)"}, "reaction_energy_eV": {"rev-vdW-DF2": 0.05, "r²SCAN+rVV10": 0.02, "optB88-vdW": 0.08, "RPBE": 0.12, "range": "0.10 eV, of values near zero (0.06 eV without RPBE)", "signs": "too near zero to tell"}, "rates": {"about": "By transition-state theory, at kT/h over the highest in free energy of the top and the two sides, with no tunnelling, diffusion or count of equivalent paths. Where two fragments meet, a constant is per site, and is to be multiplied by both coverages. The adsorbate's atoms vibrate harmonically on a rigid slab, with imaginary modes and those under 50 cm⁻¹ raised to that, which understates the entropy of what is loosely bound.", "°C": [200, 300, 400], "forward": {"rev-vdW-DF2_zero_point_change_to_the_top_eV": -0.13, "rev-vdW-DF2_prefactor_over_the_top_at_300_°C_per_s": "1.3e+12", "log10_rate_constant_per_s": {"rev-vdW-DF2": [-3.8, -1.0, 0.9], "r²SCAN+rVV10": [-4.8, -1.9, 0.2], "optB88-vdW": [-4.3, -1.4, 0.6], "RPBE": [-5.5, -2.4, -0.2], "range": [1.7, 1.4, 1.1], "range_without_RPBE": [1.0, 0.9, 0.7]}}, "backward": {"rev-vdW-DF2_zero_point_change_to_the_top_eV": -0.01, "rev-vdW-DF2_prefactor_over_the_top_at_300_°C_per_s": "6.8e+12", "log10_rate_constant_per_s": {"rev-vdW-DF2": [-3.8, -0.9, 1.2], "r²SCAN+rVV10": [-5.1, -2.0, 0.3], "optB88-vdW": [-4.0, -1.0, 1.1], "RPBE": [-4.8, -1.7, 0.5], "range": [1.3, 1.1, 0.9], "range_without_RPBE": [1.3, 1.1, 0.9]}}}, "in_rev-vdW-DF2": {"apart": {"(CH3)3CN*": "N to 2 Mo and 1 Si", "CH3C(CH2)(CH3)N*": "C to 1 Si; N to 2 Mo and 1 Si", "H*": "H to 2 Mo"}, "along_the_path": {"before": {"eV_against_the_top_on_the_structures_mesh": -1.59, "parting_C1–H2_Å": 1.1, "bonded": "N to 2 Mo and 1 Si"}, "top": {"eV_against_the_top_on_the_structures_mesh": 0.0, "parting_C1–H2_Å": 2.17, "bonded": "C to 1 Mo; H to 1 Mo and 1 Si; N to 2 Mo and 1 Si"}, "after": {"eV_against_the_top_on_the_structures_mesh": -0.01, "parting_C1–H2_Å": 2.42, "bonded": "C to 1 Mo; H to 2 Mo and 1 Si; N to 2 Mo and 1 Si"}}, "at_the_top": {"bonds_to_the_slab_Å": {"C1–Mo(s)": [2.29], "H2–Si(s)": [1.67], "H2–Mo(s)": [1.78], "N14–Si(s)": [1.79], "N14–Mo(s)": [2.11, 2.17]}, "own_bonds_Å": {"C1–C5": 1.53, "C5–C6": 1.53, "C5–C10": 1.53, "C5–N14": 1.51}, "bader_charge_e": -1.89, "bader_charges_e": {"C1": -0.22, "C5": 0.33, "C6": 0.01, "C10": 0.01, "N14": -1.5}, "work_function_eV": {"clean": 4.92, "with_it": 4.44}, "d_band_centre_of_the_bonded_atoms_when_clean_eV": -0.32, "largest_move_of_a_slab_atom_Å": 0.41, "wavenumbers_cm-1": "129i 98 129 176 242 248 259 312 381 387 434 510 563 598 678 800 892 902 951 968 1016 1041 1120 1194 1208 1229 1338 1356 1403 1413 1419 1434 1441 1479 2919 2933 2960 2991 3000 3007 3011 3026", "structure_Å": "C1 0.00 0.00 1.64; H2 1.64 -0.09 0.22; H3 0.55 0.72 2.25; H4 0.34 -1.02 1.88; C5 -1.52 0.14 1.72; C6 -2.17 -0.98 2.52; H7 -1.86 -0.89 3.57; H8 -1.86 -1.97 2.15; H9 -3.27 -0.93 2.48; C10 -1.96 1.48 2.32; H11 -1.68 1.51 3.39; H12 -1.49 2.33 1.82; H13 -3.05 1.60 2.25; N14 -1.83 0.09 0.25; Mo(s) 0.14 0.39 -0.62; Si(s) 2.52 1.33 0.11; Si(s) -2.78 1.14 -0.84; Mo(s) -1.90 -1.65 -0.95"}}, "run_times": ["a search for a fragment's poses with the learned potential PET-MAD (68 atoms): 463 s on 16 vCPUs (AMD EPYC).", "a search for a step's saddles with the learned potential PET-MAD (68 atoms): 1,070 s on 16 vCPUs (AMD EPYC).", "rev-vdW-DF2 search for a saddle and its ends in our DFT code, with the learned potential PET-MAD choosing the steps, 2 runs (68 atoms): 360 to 2,459 s each on 16 vCPUs (AMD EPYC, Intel Xeon).", "rev-vdW-DF2 relaxation of a slab in our DFT code (54 atoms): 20 s on 16 vCPUs (AMD EPYC).", "rev-vdW-DF2 single point on a slab in our DFT code, with a search for lower electronic states, 3 runs (54 to 68 atoms): 17 to 329 s each on 16 vCPUs (AMD EPYC, Intel Xeon).", "r²SCAN+rVV10 single point on a slab in our DFT code, with a search for lower electronic states, 2 runs (54 to 68 atoms): 51 to 72 s each on 16 vCPUs (AMD EPYC).", "optB88-vdW single point on a slab in our DFT code, with a search for lower electronic states, 2 runs (54 to 68 atoms): 41 to 45 s each on 16 vCPUs (AMD EPYC, Intel Xeon).", "RPBE single point on a slab in our DFT code, with a search for lower electronic states, 2 runs (54 to 68 atoms): 41 to 49 s each on 16 vCPUs (Intel Xeon).", "searches for saddles and their ends with a learned potential, and not DFT (68 atoms): 25 s on one shared H100.", "rev-vdW-DF2 force constants of an adsorbate by finite differences in our DFT code, 3 runs (68 atoms): 259 to 928 s each on 16 vCPUs (AMD EPYC, Intel Xeon)."]}